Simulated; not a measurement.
{"formula": "RbNaTl2Cl4", "space_group": "P2/m", "property": "band gap", "method": {"name": "HSE06, without phonons or spin–orbit coupling, but for the values that name the coupling", "program": "dft", "known_error": "In our tests on ten halides of Tl or Pb, HSE06 without spin–orbit coupling missed the measured gap by 0.3 eV on average, either way."}, "notes": ["The change that spin–orbit coupling makes to the gap is from HSE06 made self-consistent with it.", "In our tests on five halides of Tl or Pb, HSE06's gap with the coupling was 0.4 to 1.0 eV narrower than the measured one.", "Coordinates of k are in the reciprocal axes of the conventional cell."], "structure": {"cell": {"a": 7.602, "b": 4.367, "c": 7.745, "beta": 108.84}, "sites": [["Rb", "1a", 0, 0, 0], ["Na", "1e", 0.5, 0.5, 0], ["Tl", "1f", 0, 0.5, 0.5], ["Tl", "1g", 0.5, 0, 0.5], ["Cl", "2m", 0.2746, 0, 0.7726], ["Cl", "2n", 0.2688, 0.5, 0.2358]], "relaxed_in": "r²SCAN+rVV10", "starting_structure": "a calculated one from the Alexandria database"}, "values": {"band_gap_eV": 3.96, "gap_type": "indirect", "valence_top_at": "zone-boundary point k = (0.5, 0.5, 0)", "conduction_bottom_at": "zone-boundary point k = (0.5, 0.5, −0.5)", "least_direct_gap_eV": 4.14, "least_direct_gap_at": "zone-boundary point k = (0, 0, 0.5)", "band_gap_with_spin_orbit_eV": 3.73, "least_direct_gap_with_spin_orbit_eV": 3.93}, "ground_state": {"method": "r²SCAN+rVV10", "program": "dft", "energy_above_hull_meV_per_atom": 58, "band_gap_eV": 3.34, "band_gap_with_spin_orbit_eV": 3.11, "magnetic_order": "none"}, "run_times": {"this_property": ["HSE06 single point with band energies (8 atoms, 30 k-points, bands at 8 k-points): 14 s on 16 vCPUs (Intel Xeon).", "HSE06 single point (8 atoms, 16 k-points): 8 s on 16 vCPUs (Intel Xeon).", "HSE06+SOC single point (8 atoms, 16 k-points): 42 s on 16 vCPUs (Intel Xeon).", "Together these used 17 vCPU-minutes."]}}